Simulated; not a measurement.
{"series": "B on Se's site in different crystals", "what_changes": "the host, in order of its band gap", "about": "These values are gathered from the members' own records, and the series may have further members that aren't given here. A pair of members is compared in the methods that have both. The methods disagree on it if two put it in opposite orders, each by more than any stated margin, and it's otherwise too close to tell if one is within that margin. Signs are counted likewise. A percentage is null where the mean size is within the margin. Agreement between methods doesn't show that they're right.", "quantities": [{"quantity": "the donor level, at which it stops being positive, in eV below the conduction-band bottom", "methods_and_checks": ["Each member is one guest atom in a supercell at one k-point, corrected for the cell's size, and usually by a larger cell in r²SCAN, which in narrow gaps has four. With VASP its structures were searched for in PBEsol and relaxed in r²SCAN, with rVV10 where that is named. The hybrids HSE06 and DD-RSH-CAM, in our DFT code, start mainly from those and from each other's, and r²SCAN's levels are set against HSE06's band edges, so the three aren't independent. Spin–orbit coupling is left out. Where an element has several sites, members may be on different ones. A value that isn't settled is left out, and the members' own records have further doubts. On 104 measured levels r²SCAN was 14% of the gap off on average, which passed our mark. It missed on 3d metals on a site and in Ge. On 105 measured levels HSE06 was 13% of the gap off on average, which passed our mark. It missed on 3d metals on a site, on interstitials and in Ge. On 98 measured levels DD-RSH-CAM was 16% of the gap off on average, which passed our mark. It missed on 3d metals on a site, on interstitials, in Ge, on single acceptors, on interstitial hydrogen and on 3d metals. The tests of the method as it's run here weren't blind: the calculation, and our rules for which values count, were refined after results on those cases had been seen, though nothing was fitted to them. In earlier blind tests against measurement, all three passed our mark on hydrogen and missed it on single donors, and r²SCAN passed it on 3d metals and missed it on single acceptors. A level in the gap is never negative, so the tally of signs says nothing here."], "members": [{"member": "PbSe (Fm-3m)", "note": "It is (+1/−3) in HSE06 and DD-RSH-CAM. It isn't settled in r²SCAN+rVV10.", "HSE06": 0.33, "DD-RSH-CAM": 0.25}, {"member": "Bi2Se3 (R-3m)", "note": "It is (+3/−3) in HSE06 and DD-RSH-CAM. It isn't settled in r²SCAN+rVV10.", "HSE06": 0.03, "DD-RSH-CAM": 0.01}, {"member": "As2Se3 (C2/m)", "note": "It is (+1/−3) in DD-RSH-CAM. It isn't settled in r²SCAN+rVV10 and HSE06.", "DD-RSH-CAM": 0.15}, {"member": "InSe (R3m)", "note": "It was also given starting structures that our other runs suggested, which other members may have lacked.", "r²SCAN+rVV10": 1.13, "HSE06": 0.98, "DD-RSH-CAM": 1.12}, {"member": "MoSe2 (P6_3/mmc)", "note": "None was found in each method."}, {"member": "CdSe (P6_3mc)", "note": "It is (+3/0) in each method.", "r²SCAN+rVV10": 0.79, "HSE06": 0.57, "DD-RSH-CAM": 0.84}, {"member": "Ge4Se3S (P-1)", "note": "It is (+1/−1) in each method.", "r²SCAN+rVV10": 1.09, "HSE06": 0.91, "DD-RSH-CAM": 0.9}, {"member": "Sb2Se3 (Pnma)", "note": "It is (+1/−1) in r²SCAN+rVV10 and DD-RSH-CAM. It is (+1/−3) in HSE06.", "r²SCAN+rVV10": 0.41, "HSE06": 0.37, "DD-RSH-CAM": 0.34}, {"member": "WSe2 (P6_3/mmc)", "note": "None was found in each method."}, {"member": "As2Se3 (P2_1/c)", "note": "It is (+1/−1) in each method.", "r²SCAN+rVV10": 1.2, "HSE06": 1.17, "DD-RSH-CAM": 1.22}, {"member": "GeSe2 (I-42d)", "note": "None is counted, though there may be one, in each method."}, {"member": "GeAsSe (Pnna)", "r²SCAN+rVV10": 1.24, "HSE06": 1.1, "DD-RSH-CAM": 1.22}, {"member": "ZnSe (F-43m)", "note": "It is (+3/0) in each method.", "r²SCAN": 1.79, "HSE06": 1.64, "DD-RSH-CAM": 2.0}, {"member": "MgZn7Se8 (F-43m)", "note": "It is (+3/0) in r²SCAN and DD-RSH-CAM.", "r²SCAN": 1.67, "HSE06": 1.47, "DD-RSH-CAM": 1.94}, {"member": "MgZn3Se4 (P-43m)", "note": "It is (+2/0) in HSE06 and DD-RSH-CAM. It isn't settled in r²SCAN.", "HSE06": 1.61, "DD-RSH-CAM": 2.05}, {"member": "Zn4SeS3 (P-43m)", "note": "It is (+1/−1) in HSE06 and DD-RSH-CAM.", "r²SCAN": 1.96, "HSE06": 1.8, "DD-RSH-CAM": 2.07}], "agreement": {"margin": 0.05, "all methods": {"on_each_member's_sign": {"agree": 11, "disagree": 0, "too_close_to_tell": 1}, "on_each_pair's_order": {"agree": 61, "disagree": 0, "too_close_to_tell": 5}}, "HSE06 against DD-RSH-CAM": {"on_each_member's_sign": {"agree": 11, "disagree": 0, "too_close_to_tell": 1}, "on_each_pair's_order": {"agree": 62, "disagree": 0, "too_close_to_tell": 4}, "mean_difference": -0.165, "mean_absolute_difference_as_percent_of_the_mean_size": 16.2, "mean_absolute_difference_in_changes_between_members_as_percent_of_their_mean_size": 26.3}, "r²SCAN+rVV10 against DD-RSH-CAM": {"on_each_member's_sign": {"agree": 6, "disagree": 0}, "on_each_pair's_order": {"agree": 13, "disagree": 0, "too_close_to_tell": 2}, "mean_difference": 0.0367, "mean_absolute_difference_as_percent_of_the_mean_size": 6.4, "mean_absolute_difference_in_changes_between_members_as_percent_of_their_mean_size": 25.7}, "r²SCAN against DD-RSH-CAM": {"on_each_member's_sign": {"agree": 3, "disagree": 0}, "on_each_pair's_order": {"agree": 3, "disagree": 0}, "mean_difference": -0.197, "mean_absolute_difference_as_percent_of_the_mean_size": 9.8, "mean_absolute_difference_in_changes_between_members_as_percent_of_their_mean_size": 123.1}}}, {"quantity": "the acceptor level, at which it turns negative, in eV above the valence-band top", "methods_and_checks": ["Each member is one guest atom in a supercell at one k-point, corrected for the cell's size, and usually by a larger cell in r²SCAN, which in narrow gaps has four. With VASP its structures were searched for in PBEsol and relaxed in r²SCAN, with rVV10 where that is named. The hybrids HSE06 and DD-RSH-CAM, in our DFT code, start mainly from those and from each other's, and r²SCAN's levels are set against HSE06's band edges, so the three aren't independent. Spin–orbit coupling is left out. Where an element has several sites, members may be on different ones. A value that isn't settled is left out, and the members' own records have further doubts. On 104 measured levels r²SCAN was 14% of the gap off on average, which passed our mark. It missed on 3d metals on a site and in Ge. On 105 measured levels HSE06 was 13% of the gap off on average, which passed our mark. It missed on 3d metals on a site, on interstitials and in Ge. On 98 measured levels DD-RSH-CAM was 16% of the gap off on average, which passed our mark. It missed on 3d metals on a site, on interstitials, in Ge, on single acceptors, on interstitial hydrogen and on 3d metals. The tests of the method as it's run here weren't blind: the calculation, and our rules for which values count, were refined after results on those cases had been seen, though nothing was fitted to them. In earlier blind tests against measurement, all three passed our mark on hydrogen and missed it on single donors, and r²SCAN passed it on 3d metals and missed it on single acceptors. A level in the gap is never negative, so the tally of signs says nothing here."], "members": [{"member": "PbSe (Fm-3m)", "note": "It is (+1/−3) in HSE06 and DD-RSH-CAM. It isn't settled in r²SCAN+rVV10.", "HSE06": 0.39, "DD-RSH-CAM": 0.28}, {"member": "Bi2Se3 (R-3m)", "note": "It is (+3/−3) in HSE06 and DD-RSH-CAM. It isn't settled in r²SCAN+rVV10.", "HSE06": 0.81, "DD-RSH-CAM": 0.73}, {"member": "As2Se3 (C2/m)", "note": "It is (+1/−3) in DD-RSH-CAM. It isn't settled in r²SCAN+rVV10 and HSE06.", "DD-RSH-CAM": 0.79}, {"member": "InSe (R3m)", "note": "It was also given starting structures that our other runs suggested, which other members may have lacked.", "r²SCAN+rVV10": 0.38, "HSE06": 0.34, "DD-RSH-CAM": 0.49}, {"member": "MoSe2 (P6_3/mmc)", "r²SCAN+rVV10": 0.26, "HSE06": 0.16, "DD-RSH-CAM": 0.19}, {"member": "CdSe (P6_3mc)", "r²SCAN+rVV10": 1.04, "HSE06": 1.17, "DD-RSH-CAM": 1.55}, {"member": "Ge4Se3S (P-1)", "note": "It is (+1/−1) in each method.", "r²SCAN+rVV10": 0.37, "HSE06": 0.55, "DD-RSH-CAM": 0.51}, {"member": "Sb2Se3 (Pnma)", "note": "It is (+1/−1) in r²SCAN+rVV10 and DD-RSH-CAM. It is (+1/−3) in HSE06.", "r²SCAN+rVV10": 1.0, "HSE06": 1.08, "DD-RSH-CAM": 1.03}, {"member": "WSe2 (P6_3/mmc)", "r²SCAN+rVV10": 0.26, "HSE06": 0.17, "DD-RSH-CAM": 0.22}, {"member": "As2Se3 (P2_1/c)", "note": "It is (+1/−1) in each method.", "r²SCAN+rVV10": 0.8, "HSE06": 0.86, "DD-RSH-CAM": 0.94}, {"member": "GeSe2 (I-42d)", "note": "It rests on a trapped carrier's orbital in r²SCAN+rVV10.", "r²SCAN+rVV10": 1.01, "HSE06": 1.01, "DD-RSH-CAM": 1.24}, {"member": "GeAsSe (Pnna)", "r²SCAN+rVV10": 1.23, "HSE06": 1.28, "DD-RSH-CAM": 1.34}, {"member": "ZnSe (F-43m)", "r²SCAN": 1.09, "HSE06": 1.13, "DD-RSH-CAM": 1.39}, {"member": "MgZn7Se8 (F-43m)", "r²SCAN": 1.14, "HSE06": 1.19, "DD-RSH-CAM": 1.55}, {"member": "MgZn3Se4 (P-43m)", "note": "It rests on a trapped carrier's orbital in r²SCAN.", "r²SCAN": 1.32, "HSE06": 1.31, "DD-RSH-CAM": 1.84}, {"member": "Zn4SeS3 (P-43m)", "note": "It is (+1/−1) in HSE06 and DD-RSH-CAM.", "r²SCAN": 1.19, "HSE06": 1.24, "DD-RSH-CAM": 1.64}, {"member": "MgZnSe2 (P-4m2)", "r²SCAN+rVV10": 1.47, "HSE06": 1.5, "DD-RSH-CAM": 2.09}], "agreement": {"margin": 0.05, "all methods": {"on_each_member's_sign": {"agree": 16, "disagree": 0}, "on_each_pair's_order": {"agree": 103, "disagree": 3, "too_close_to_tell": 14}}, "HSE06 against DD-RSH-CAM": {"on_each_member's_sign": {"agree": 16, "disagree": 0}, "on_each_pair's_order": {"agree": 106, "disagree": 3, "too_close_to_tell": 11}, "mean_difference": -0.177, "mean_absolute_difference_as_percent_of_the_mean_size": 20.0, "mean_absolute_difference_in_changes_between_members_as_percent_of_their_mean_size": 36.1}, "r²SCAN+rVV10 against DD-RSH-CAM": {"on_each_member's_sign": {"agree": 10, "disagree": 0}, "on_each_pair's_order": {"agree": 39, "disagree": 1, "too_close_to_tell": 5}, "mean_difference": -0.178, "mean_absolute_difference_as_percent_of_the_mean_size": 20.8, "mean_absolute_difference_in_changes_between_members_as_percent_of_their_mean_size": 33.9}, "r²SCAN against DD-RSH-CAM": {"on_each_member's_sign": {"agree": 4, "disagree": 0}, "on_each_pair's_order": {"agree": 4, "disagree": 0, "too_close_to_tell": 2}, "mean_difference": -0.42, "mean_absolute_difference_as_percent_of_the_mean_size": 26.2, "mean_absolute_difference_in_changes_between_members_as_percent_of_their_mean_size": 48.6}}}, {"quantity": "formation energy from the elements at 0 K, with the Fermi level in mid-gap, in eV", "methods_and_checks": ["The guest comes from its element at 0 K, and any atom that it replaces returns to its own, so no compound limits their chemical potentials. The Fermi level is in the middle of HSE06's gap, and each method has its own lowest charge there. The elements have r²SCAN's structures and magnetic orders in each method, but for weak moments and moves worth under 0.05 eV, and any change that r²SCAN found in a larger supercell is added in each. Unless it's noted otherwise, the r²SCAN and rev-vdW-DF2 values are VASP's, shifted by our DFT code's difference from it on single points in r²SCAN. The HSE06 value comes from the same code and supercells as its levels, with no dispersion forces. The rev-vdW-DF2 value comes from single points in VASP on r²SCAN's structures and spins, at each charge within 0.5 eV of the lowest in r²SCAN. HSE06's and rev-vdW-DF2's formation energies haven't been checked against measurements."], "members": [{"member": "PbSe (Fm-3m)", "note": "The charge in mid-gap is −3 in r²SCAN+rVV10, +1 in HSE06, −3 in rev-vdW-DF2.", "r²SCAN+rVV10": 5.01, "HSE06": 4.87, "rev-vdW-DF2": 4.6}, {"member": "Bi2Se3 (R-3m)", "note": "The charge in mid-gap is +5 in r²SCAN+rVV10, +5 in HSE06, +3 in rev-vdW-DF2.", "r²SCAN+rVV10": 3.22, "HSE06": 2.48, "rev-vdW-DF2": 3.02}, {"member": "As2Se3 (C2/m)", "r²SCAN+rVV10": 1.71, "rev-vdW-DF2": 1.96}, {"member": "InSe (R3m)", "note": "It was also given starting structures that our other runs suggested, which other members may have lacked.", "r²SCAN+rVV10": 4.36, "HSE06": 4.32, "rev-vdW-DF2": 3.98}, {"member": "MoSe2 (P6_3/mmc)", "r²SCAN+rVV10": 3.09, "HSE06": 2.88, "rev-vdW-DF2": 3.03}, {"member": "Ge4Se3S (P-1)", "note": "The charge in mid-gap is −2 in r²SCAN+rVV10, −2 in HSE06, −1 in rev-vdW-DF2.", "r²SCAN+rVV10": 3.22, "HSE06": 3.4, "rev-vdW-DF2": 3.27}, {"member": "Sb2Se3 (Pnma)", "r²SCAN+rVV10": 2.02, "HSE06": 1.74, "rev-vdW-DF2": 1.92}, {"member": "WSe2 (P6_3/mmc)", "r²SCAN+rVV10": 3.03, "HSE06": 2.92, "rev-vdW-DF2": 3.02}, {"member": "As2Se3 (P2_1/c)", "r²SCAN+rVV10": 1.74, "HSE06": 1.59, "rev-vdW-DF2": 1.9}, {"member": "GeSe2 (I-42d)", "r²SCAN+rVV10": 2.79, "HSE06": 2.75, "rev-vdW-DF2": 2.48}, {"member": "GeAsSe (Pnna)", "note": "The charge in mid-gap is 0 in r²SCAN+rVV10, +1 in HSE06, +1 in rev-vdW-DF2.", "r²SCAN+rVV10": 3.21, "HSE06": 3.05, "rev-vdW-DF2": 2.98}, {"member": "ZnSe (F-43m)", "r²SCAN": 5.77, "HSE06": 6.08, "rev-vdW-DF2": 5.27}, {"member": "MgZn7Se8 (F-43m)", "r²SCAN": 5.93, "HSE06": 6.25, "rev-vdW-DF2": 5.44}, {"member": "MgZn3Se4 (P-43m)", "r²SCAN": 6.07}, {"member": "Zn4SeS3 (P-43m)", "r²SCAN": 5.77, "HSE06": 6.05, "rev-vdW-DF2": 5.33}], "agreement": {"margin": 0.1, "all methods": {"on_each_member's_sign": {"agree": 14, "disagree": 0}, "on_each_pair's_order": {"agree": 75, "disagree": 3, "too_close_to_tell": 10}}, "HSE06 against rev-vdW-DF2": {"on_each_member's_sign": {"agree": 13, "disagree": 0}, "on_each_pair's_order": {"agree": 69, "disagree": 1, "too_close_to_tell": 8}, "mean_difference": 0.165, "mean_absolute_difference_as_percent_of_the_mean_size": 10.2, "mean_absolute_difference_in_changes_between_members_as_percent_of_their_mean_size": 34.9}, "r²SCAN+rVV10 against rev-vdW-DF2": {"on_each_member's_sign": {"agree": 11, "disagree": 0}, "on_each_pair's_order": {"agree": 44, "disagree": 0, "too_close_to_tell": 11}, "mean_difference": 0.113, "mean_absolute_difference_as_percent_of_the_mean_size": 6.7, "mean_absolute_difference_in_changes_between_members_as_percent_of_their_mean_size": 26.6}, "r²SCAN against rev-vdW-DF2": {"on_each_member's_sign": {"agree": 3, "disagree": 0}, "on_each_pair's_order": {"agree": 2, "disagree": 0, "too_close_to_tell": 1}, "mean_difference": 0.477, "mean_absolute_difference_as_percent_of_the_mean_size": 8.9, "mean_absolute_difference_in_changes_between_members_as_percent_of_their_mean_size": 35.3}}}]}